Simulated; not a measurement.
{"formula": "Y2W2O9", "space_group": "P-1", "property": "spin–orbit splittings at the band edges", "method": {"name": "r²SCAN with spin–orbit coupling", "program": "dft", "known_error": "In our tests on 11 semiconductors with no atom heavier than tellurium, r²SCAN's split-off energies were typically 5% under the measured ones (in Carrier and Wei, arXiv:cond-mat/0403409), while its gaps are usually too narrow, and its spin splittings have had only one test against measurement (Sakano et al., arXiv:1205.3005)."}, "notes": ["The bands, and so the gap, were made self-consistent with spin–orbit coupling, with no atom moved.", "The crystal has an inversion, which with time reversal keeps every level twofold, so no band's spins are split.", "Coordinates of k are in the reciprocal axes of the conventional cell.", "The remaining notes are on the crystal's structure and ground state.", "In a wide-gap oxide of Ti, V, Nb, Ta, Mo or W, the gap in r²SCAN is typically 0 to 15% below the measured edge of absorption, by our tests."], "caution": "The crystal's structure or ground state is in some doubt; see the notes after the results.", "values": {"r²SCAN_gap_without_the_coupling_eV": 3.45, "r²SCAN_gap_with_the_coupling_eV": 3.42, "valence_top_at": "near k = (0.06, −0.03, 0.39)", "conduction_bottom_at": "zone-boundary point k = (0, 0, 0.5)", "valence_spin_splitting_meV": 0, "valence_spin_splitting_coefficient_α_eV_Å": 0, "conduction_spin_splitting_meV": 0, "conduction_spin_splitting_coefficient_α_eV_Å": 0}, "structure": {"cell": {"a": 6.655, "b": 7.011, "c": 7.319, "alpha": 71.07, "beta": 84.46, "gamma": 82.77}, "sites": [["Y", "2i", 0.115, 0.2855, 0.3795], ["Y", "2i", 0.3508, 0.7381, 0.8445], ["W", "2i", 0.227, 0.2655, 0.9451], ["W", "2i", 0.3416, 0.7933, 0.3661], ["O", "2i", 0.0047, 0.7573, 0.9058], ["O", "2i", 0.1342, 0.6451, 0.3753], ["O", "2i", 0.1736, 0.4913, 0.7473], ["O", "2i", 0.1847, 0.9096, 0.5441], ["O", "2i", 0.2349, 0.0583, 0.8519], ["O", "2i", 0.3172, 0.4303, 0.0895], ["O", "2i", 0.3516, 0.0687, 0.2201], ["O", "2i", 0.4585, 0.303, 0.4685], ["O", "2i", 0.4645, 0.741, 0.1412]], "relaxed_in": "r²SCAN", "starting_structure": "a calculated one from the Materials Project"}, "ground_state": {"method": "r²SCAN", "program": "dft", "energy_above_hull_meV_per_atom": 42, "magnetic_order": "none"}, "notes_on_the_results": {"notes": ["Without the coupling, neither edge is a threefold level that lies clear of the other bands, so no split-off energy is given.", "The remaining notes are on the crystal's structure and ground state.", "Learned potentials relaxed some other structures of this formula and put them higher, and DFT didn't calculate them, so one may still be lower."]}, "run_times": {"this_property": ["r²SCAN+SOC single point with band energies (26 atoms, 36 k-points, with a search for the band edges over many further k-points): 26 s on 16 vCPUs (AMD EPYC)."]}}